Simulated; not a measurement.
{"formula": "Cs2AgInCl6", "space_group": "Fm-3m", "property": "relaxed structure and formation energy", "method": {"name": "r²SCAN+rVV10", "program": "dft", "known_error": "On compounds with a large volume per atom in our tests, it missed measured formation enthalpies by 0.06 eV per atom and volumes by 1.7% on average. Its competing phases and elements may have used one too. Put on one zero, their energies agreed within 0.13 meV per atom in nine of ten, but about one magnetic run in fifty ended in another state."}, "notes": ["A learned potential took the relaxation's first steps, and DFT finished it. No distortion of lower symmetry was looked for, except any that an order of spins or orbitals brings, so the crystal may be unstable against one.", "The hull is built from a list of measured and predicted phases of these elements, in the same method. Most of those were relaxed by a learned potential and then loosely by DFT, which in a few left the potential's cell as it was.", "In our tests the cohesive energies of 22 transition metals missed by 0.4 eV per atom on average, and a compound carries its elements' errors in proportion.", "The formation energy is relative to bcc Cs, fcc Ag, fcc In and Cl₂ molecules.", "Our list of phases has no other structure of this formula, so none was compared.", "r²SCAN+rVV10 puts Cu's and Ag's filled d levels too high, so such a compound's gap is typically 1 to 2 eV too narrow, and can close."], "values": {"formation_energy_eV_per_atom": -1.753, "energy_above_hull_meV_per_atom": 0, "cohesive_energy_eV_per_atom": 3.28, "band_gap_eV": 1.54, "gap_is_direct": true, "least_direct_gap_eV": 1.54, "density_g_per_cm3": 4.11, "volume_Å3_per_atom": 28.31, "magnetic_order": "none", "dimensions_of_bonding": 3, "is_polar": false, "nearest_neighbours_Å": {"In–Cl": 2.53, "Ag–Cl": 2.69, "Cs–Cl": 3.69}, "neighbours": {"Cs": "12 Cl at 3.69 Å [CsCl₁₂ cuboctahedron]", "Ag": "6 Cl at 2.69 Å [AgCl₆ octahedron]", "In": "6 Cl at 2.53 Å [InCl₆ octahedron]", "Cl": "1 In at 2.53 Å, 1 Ag at 2.69 Å (In–Cl–Ag 180°) and 4 Cs at 3.69 Å"}, "lowest_mixture_of_other_formulas": [{"formula": "Cs3In2Cl9", "space_group": "R-3c", "share_of_atoms": 0.467, "formation_energy_eV_per_atom": -1.942, "structure_is_from": "the Materials Project"}, {"formula": "Cs3InCl6", "space_group": "Pbcm", "share_of_atoms": 0.333, "formation_energy_eV_per_atom": -2.076, "structure_is_by_analogy": true}, {"formula": "AgCl", "space_group": "Fm-3m", "share_of_atoms": 0.2, "formation_energy_eV_per_atom": -0.673, "structure_is_from": "the Materials Project"}], "energy_above_that_mixture_meV_per_atom": -20}, "measured": ["Measured at 213 K: a = 10.469 Å (Tran et al., Materials Horizons, 2017; COD 1546186). The relaxed volume is 1.3% smaller. In the measured cell, the relaxed fractional coordinates put every atom within 0.03 Å of its measured place.", "The measured highest Raman-active phonon that isn't an LO mode is 298 cm⁻¹, by Raman spectroscopy (Ivashchenko et al., Chemistry – A European Journal, 2025).", "Measured: volume 28.68 Å³/atom (213 K, diffraction)."], "structure": {"cell": {"a": 10.423}, "sites": [["Cs", "8c", 0.25, 0.25, 0.25], ["Ag", "4a", 0, 0, 0], ["In", "4b", 0.5, 0.5, 0.5], ["Cl", "24e", 0.2576, 0, 0]], "relaxed_in": "r²SCAN+rVV10", "before_relaxation": {"source": "a measured one from the Crystallography Open Database", "space_group": "Fm-3m", "cell": {"a": 10.469}, "sites": [["Cs", "8c", 0.25, 0.25, 0.25], ["Ag", "4a", 0, 0, 0], ["In", "4b", 0.5, 0.5, 0.5], ["Cl", "24e", 0.2602, 0, 0]]}}, "notes_on_the_results": {"notes": ["Through its 6 Cl, Ag shares corners with 6 In. Through its 6 Cl, In shares corners with 6 Ag. That count leaves out Cs.", "The relaxed crystal is itself among the listed phases, one from the Materials Project, and the Materials Project or the COD lists a sample in its space group.", "No moments survive from a start with parallel spins.", "The band gap is direct, at Γ."]}, "run_times": {"relaxation_and_ground_state": ["r²SCAN+rVV10 single point, 2 runs (10 atoms): 7 s (3×3×3 k-mesh, spin-polarised) and 8 s (5×5×5 k-mesh) on 4 vCPUs (Intel Xeon).", "r²SCAN+rVV10 relaxation (10 atoms, 3×3×3 k-mesh, 5 steps): 9 s on 4 vCPUs (Intel Xeon).", "r²SCAN+rVV10 single point with band energies, 2 runs (10 atoms, 3×3×3 k-mesh): 6 s (bands at 2 k-points) and 11 s (bands at 20 k-points) on 4 vCPUs (Intel Xeon).", "Together these used 2.7 vCPU-minutes."]}}